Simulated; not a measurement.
{"formula": "YMg5Ir2", "space_group": "Immm", "property": "orbital make-up of the electronic states", "method": {"name": "r²SCAN, with Löwdin's projections of the states", "program": "our DFT code", "known_error": "In our tests on 61 crystals, our DFT code and VASP agreed within 0.05 eV on a centre and 1 point on a share nine times in ten, but another choice of orbitals often changes a share by 10 to 60% of itself, and typically moves a centre by 0.1 eV, or by 0.3 for an early metal's d and 0.7 for a metal's p."}, "notes": ["Our DFT code projects the states on free atoms' orbitals, made orthogonal by Löwdin's method, and our own script averages over energy, so counts and shares are approximate.", "A shell's centre is the mean energy of the middle 80% of its filled states, over all its element's atoms, and its marks are the means around their 10% and 90% points. Its count includes its share of the bonds, so a formally empty shell has one too.", "Energies are from the Fermi level, and states are counted down to −12 eV, or −17 for Y 4d. A shell may have gaps between its marks, so its centre is a mean and needn't be a level. Weight in a distant band can pull a mark far out, and the centre too.", "Densities of states are of both spins, and are converged to about 5%, except beside narrow peaks and in dips. Those at the Fermi level are averaged over about 0.1 eV, so beside a steep edge they take in its tail.", "The d shell of Y is wide enough to take in part of the neighbours' states, so its weight in the filled states and at the Fermi level can be too high.", "These states are calculated without spin–orbit coupling, which would split Ir 5d."], "caution": "Some of these results are doubtful; see the notes after them.", "structure": {"cell": {"a": 4.185, "b": 8.215, "c": 9.491}, "sites": [["Y", "2a", 0, 0, 0], ["Mg", "2d", 0.5, 0, 0.5], ["Mg", "8l", 0, 0.1805, 0.3291], ["Ir", "4j", 0.5, 0, 0.2247]], "relaxed_in": "r²SCAN", "starting_structure": "a calculated one from the Alexandria database"}, "values": {"filled_shells": {"Y 4d": {"electrons_per_atom": 2.1, "centre_eV": -2.25, "lower_mark_eV": -4.1, "upper_mark_eV": -0.4}, "Ir 5d": {"electrons_per_atom": 8.7, "centre_eV": -2.38, "lower_mark_eV": -3.3, "upper_mark_eV": -1.4}}, "states_at_the_fermi_level_per_eV_per_atom": 0.37, "mean_states_per_eV_per_atom_in_ranges_from_the_fermi_level": {"−1.5 to 0 eV": 0.41, "−0.3 to 0 eV": 0.31, "0 to 0.3 eV": 0.41, "0 to 1.5 eV": 0.51}, "shares_at_the_fermi_level_percent": {"Ir 5d": 21, "Y 4d": 20, "the rest": 59}, "states_at_the_fermi_level_per_eV_per_atom_of_its_element": {"Y 4d": 0.59, "Ir 5d": 0.31}}, "ground_state": {"method": "r²SCAN", "program": "our DFT code", "energy_above_hull_meV_per_atom": 68, "magnetic_order": "none"}, "notes_on_the_results": {"notes": ["Within 1.5 eV of the Fermi level the density of states, per eV and atom and averaged over about 0.1 eV, is highest (0.68) at the lower end of that range. Within 1.5 eV of the Fermi level it is lowest (0.29) at −0.20 eV.", "The rest of the states lies in shells that aren't named, such as most elements' outer s, or in no orbital, as between the atoms. At the Fermi level it is so large that the named shells are a poor description. Most metals' empty p shells aren't projected on, so their neighbours' counts and shares take in part of that weight."]}, "run_times": {"this_property": ["Our DFT code, r²SCAN single point with density of states (8 atoms, 10×10×10 k-mesh, 18×18×18 k-mesh for the density of states): 37 s on 16 vCPUs (AMD EPYC)."]}}